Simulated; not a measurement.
{"molecule": "LuBr3", "what": "How lutetium tribromide ionises, takes up an electron and breaks into ions, in the gas", "formula": "Br3Lu", "about": "Each species is calculated as one molecule in vacuum, in its lowest form found. Molecules are chosen to fill series, and some have never been made.", "series": ["The ions of MBr3, in the gas", "The ions of LuX3, in the gas", "The ions of LuBrₙ, in the gas", "Ions by the loss of Br from MBr3, in the gas", "Ions by the loss of X from LuX3, in the gas", "Ions by the loss of Br from LuBrₙ, in the gas"], "method": {"program": "PySCF 2.15.1, with density fitting. Our own code converges most of its orbitals, by direct minimisation, moves the atoms, and does some of its sums in a faster order.", "structures": "Relaxed in ωB97X-D3(BJ) and def2-TZVP (def2-SVP on C and H past 12 atoms), with core potentials beyond Kr, and with diffuse s and p functions for an anion. Differences of its forces gave the harmonic vibrations. Hirshfeld's charges and spins rest on spherical, spin-restricted Hartree–Fock atoms in their ground configurations, with fractional fillings.", "search": "A neutral's shapes, conformers and spins were searched with the learned potential OrbMol-v2, and then with DFT. Each ion was relaxed in its likely spins, first in def2-SVP, from the neutral's structure, from forms that the potential proposed and, with up to 8 atoms, from stretched and bent ones. It's the lowest form that any start reached, even if its bonds changed. Other isomers weren't searched for, and may lie lower.", "energies": "Differences of single points on those structures, with all electrons and scalar relativity (X2C), in x2c-TZVPPall with diffuse s, p and d functions (on H, x2c-TZVPall with a diffuse s). Each electronic state is the lowest found in ωB97X-D3(BJ), and the other methods start from it. Open shells are unrestricted, and so is a singlet where that was found to lower it. The main method is ωB97M-V, whose VV10 term is added after convergence, and B2GP-PLYP is a double hybrid. Each species has the spin that is lowest in ωB97M-V, unless all three other functionals put another lower. PBE0, and r²SCAN more so, tend to spread a hole or an extra electron too widely, which makes such ions too stable. An anion counts only if it holds its electron, in ωB97M-V and at its own structure, since the energy of one that doesn't depends on the basis.", "CCSD(T)": "On BHandHLYP's determinant of the same state, in x2c-QZVPPall with diffuse s to f functions (on H, x2c-TZVPPall with diffuse s and p). The empty orbitals are cut to the natural ones with fillings over about 10⁻⁴, and MP2 adds the rest. The valence is correlated, with the outer core of groups 1 to 12 and the filled d shell of groups 13 and 14. It isn't extrapolated to a complete basis.", "shared_terms": "Every method's value includes the same spin–orbit shift, from two-component X2C with Boettger's screening, in a split-valence basis, with 30% exact and 70% non-collinear Slater exchange, whose spin part is scaled where a transition metal's spin would otherwise change. In tests that scaling itself lowered a state by up to 0.14 eV (2% of an ionisation energy), and which states had it isn't recorded. The shift can also miss much of a degenerate level's lowering, which matters most in small radicals of heavy metals. Adiabatic values and thresholds are for 0 K, with the same unscaled zero-point energies. Vertical ones have none. An affinity is positive where the anion lies below the neutral.", "neutrals_whose_search_was_refined_in_PBE0-D3(BJ)_in_dft": ["LuBr3", "LuBr2"]}, "checks_against_measurements": ["On 24 measured vertical ionisation energies of transition metals' compounds (d⁰ and d¹⁰ halides and oxides, metallocenes and two carbonyls), ωB97M-V is off by a mean of 0.22 eV (2.3%), which passes the limit of 5% that was set beforehand, as do its trends. It had no case like this one, so this counts as unchecked.", "On 23 measured adiabatic ionisation energies of transition metals' compounds (small oxides, carbonyls, Cp compounds and three monofluorides), ωB97M-V is off by a mean of 0.22 eV (2.9%), which passes the limit of 5% that was set beforehand, as do its trends. It had no case like this one, so this counts as unchecked.", "On 36 measured adiabatic electron affinities of transition metals' compounds (mostly oxides and carbonyls, with only two halides), ωB97M-V is off by a mean of 0.20 eV (9.8%), which passes the limit of 12% that was set beforehand, as do its trends. It had no case like this one, so this counts as unchecked.", "On 14 measured vertical detachment energies (two thirds of them of metal halides' closed-shell anions), ωB97M-V is off by a mean of 0.13 eV (2.7%), but that is too few to judge. It gave no value for 1 more. Its mean signed error is -2.0%, and its largest is 0.22 eV. Its differences between related molecules are 17% off, and 5 of the 5 that are clearly not zero have the right sign. The other methods' mean errors are PBE0-D3(BJ) 11.1% on 14, r²SCAN-D4 15.0% on 14, B2GP-PLYP-D3(BJ) 5.4% on 14, CCSD(T) 1.2% on 14.", "On 16 measured thresholds of dissociative ionisation (of halomethanes, three hydrides and three carbonyls), ωB97M-V is off by a mean of 0.25 eV (2.1%), which passes the limit of 3% that was set beforehand, as do its trends. It had no case like this one, so this counts as unchecked.", "Vertical affinities and the other thresholds have no check of their own."], "check_of_the_search": "120 of these molecules, of up to 25 atoms, were drawn at random and calculated again from other starts, with twice the search. Of 63 main-group ones, 59 kept their ionisation energies and adiabatic affinity within 0.05 eV (about 0.5% of an ionisation energy), and in 1 a value changed by over 0.2 eV or only one search found the ion. Of 57 with a transition metal, 54 kept their ionisation energies and adiabatic affinity within 0.05 eV (about 0.5% of an ionisation energy), and in none a value changed by over 0.2 eV or only one search found the ion.", "check_in_a_second_code": "Psi4 1.11 repeated ωB97M-V's single points for 56 small molecules drawn at random, from its own first guess and with no search for the electronic state. Of 99 adiabatic ionisation energies and affinities, 88 agree within 0.02 eV (about 0.2% of an ionisation energy, or 1% of an affinity), and 9 differ by over 0.1 eV. In 8 of those Psi4's total energies are the higher, as they would be if it stopped in a higher state. The median difference is 0.3 meV. ", "ionisation": {"vertical_ionisation_energy": {"eV": {"ωB97M-V": 10.7, "PBE0-D3(BJ)": 10.17, "r²SCAN-D4": 9.94, "B2GP-PLYP-D3(BJ)": 10.5, "CCSD(T)": 10.79}, "agreement": "They agree on its sign, and span 0.85 eV (8% of ωB97M-V's).", "of_which_eV": {"spin–orbit": -0.05}}, "adiabatic_ionisation_energy": {"eV": {"ωB97M-V": 10.03, "PBE0-D3(BJ)": 9.84, "r²SCAN-D4": 9.83, "B2GP-PLYP-D3(BJ)": 10.0, "CCSD(T)": 10.12}, "agreement": "They agree on its sign, and span 0.29 eV (3% of ωB97M-V's).", "of_which_eV": {"zero-point": 0.0, "spin–orbit": -0.01}}, "the_ion's_relaxation_from_the_neutral's_structure_in_ωB97M-V_eV": -0.71, "the_orbital_that_is_emptied_in_ωB97M-V": {"percent_on": {"Br 4p": 99}, "rms_radius_Å": 2.8, "without_that_electron_it_is_a": "doublet"}}, "attachment": {"vertical_electron_affinity": {"eV": {"ωB97M-V": 1.44, "PBE0-D3(BJ)": 1.57, "r²SCAN-D4": 1.65, "B2GP-PLYP-D3(BJ)": 1.48, "CCSD(T)": 1.46}, "agreement": "They agree on its sign, and span 0.21 eV (15% of ωB97M-V's).", "of_which_eV": {"spin–orbit": -0.01}}, "adiabatic_electron_affinity": {"eV": {"ωB97M-V": 1.56, "PBE0-D3(BJ)": 1.67, "r²SCAN-D4": 1.7, "B2GP-PLYP-D3(BJ)": 1.62, "CCSD(T)": 1.67}, "agreement": "They agree on its sign, and span 0.14 eV (9% of ωB97M-V's).", "of_which_eV": {"zero-point": 0.01, "spin–orbit": -0.01}}, "anion's_vertical_detachment_energy": {"eV": {"ωB97M-V": 1.73, "PBE0-D3(BJ)": 1.84, "r²SCAN-D4": 1.87, "B2GP-PLYP-D3(BJ)": 1.77, "CCSD(T)": 1.78}, "agreement": "They agree on its sign, and span 0.14 eV (8% of ωB97M-V's).", "of_which_eV": {"spin–orbit": 0.0}}, "the_ion's_relaxation_from_the_neutral's_structure_in_ωB97M-V_eV": -0.11, "the_extra_electron's_orbital_in_the_relaxed_anion_in_ωB97M-V": {"percent_on": {"Lu 6s": 47, "Lu 5d": 23, "Br 4p": 6, "beyond the free atoms' filled and partly filled shells": 23}, "rms_radius_Å": 2.1, "without_that_electron_it_is_a": "singlet"}}, "breaking": {"a_threshold_is": "The least energy that an electron has to bring, for two parts at rest in their lowest forms. An ion can appear later than that, since no barrier or rate of breaking is calculated, and attachment happens only at the molecule's resonances, which aren't calculated either. A negative threshold means that the step gives out energy. To break a bond into neutrals or an ion pair, an electron usually has to excite the molecule first, which can take several eV more than the energy given. Only the breaks that are listed were calculated, and another, such as one within a ligand or the loss of H2 or HX, may need less.", "breaks": [{"parts": [{"species": "LuBr2", "name": "lutetium dibromide", "spins": {"LuBr2": "doublet", "LuBr2⁺": "singlet", "LuBr2⁻": "singlet"}, "in_ωB97M-V_eV": {"adiabatic ionisation energy": 6.89, "adiabatic electron affinity": 1.93}}, {"species": "Br", "name": "bromine atom", "spins": {"Br": "doublet", "Br⁺": "triplet", "Br⁻": "singlet"}, "in_ωB97M-V_eV": {"adiabatic ionisation energy": 11.71, "adiabatic electron affinity": 3.23}}], "thresholds": [{"bond dissociation energy at 0 K": "LuBr3 → LuBr2 + Br", "eV": {"ωB97M-V": 4.51, "PBE0-D3(BJ)": 4.49, "r²SCAN-D4": 4.62, "B2GP-PLYP-D3(BJ)": 4.53, "CCSD(T)": 4.51}, "agreement": "They agree on its sign, and span 0.13 eV (3% of ωB97M-V's).", "of_which_eV": {"zero-point": -0.02, "spin–orbit": -0.14}}, {"dissociative ionisation": "e⁻ + LuBr3 → LuBr2⁺ + Br + 2 e⁻", "eV": {"ωB97M-V": 11.4, "PBE0-D3(BJ)": 11.4, "r²SCAN-D4": 11.5, "B2GP-PLYP-D3(BJ)": 11.46, "CCSD(T)": 11.42}, "agreement": "They agree on its sign, and span 0.10 eV (1% of ωB97M-V's).", "of_which_eV": {"zero-point": -0.02, "spin–orbit": -0.14}, "dissociation_energy_of_LuBr3⁺_into_these_in_ωB97M-V_eV": 1.37}, {"dissociative ionisation": "e⁻ + LuBr3 → LuBr2 + Br⁺ + 2 e⁻", "eV": {"ωB97M-V": 16.22, "PBE0-D3(BJ)": 16.24, "r²SCAN-D4": 16.43, "B2GP-PLYP-D3(BJ)": 16.21, "CCSD(T)": 16.19}, "agreement": "They agree on its sign, and span 0.24 eV (1% of ωB97M-V's).", "of_which_eV": {"zero-point": -0.02, "spin–orbit": -0.19}, "dissociation_energy_of_LuBr3⁺_into_these_in_ωB97M-V_eV": 6.18}, {"dissociative attachment": "e⁻ + LuBr3 → LuBr2⁻ + Br", "eV": {"ωB97M-V": 2.58, "PBE0-D3(BJ)": 2.78, "r²SCAN-D4": 3.06, "B2GP-PLYP-D3(BJ)": 2.73, "CCSD(T)": 2.59}, "agreement": "They agree on its sign, and span 0.48 eV (19% of ωB97M-V's).", "of_which_eV": {"zero-point": -0.03, "spin–orbit": -0.13}, "dissociation_energy_of_LuBr3⁻_into_these_in_ωB97M-V_eV": 4.14}, {"dissociative attachment": "e⁻ + LuBr3 → LuBr2 + Br⁻", "eV": {"ωB97M-V": 1.28, "PBE0-D3(BJ)": 1.23, "r²SCAN-D4": 1.29, "B2GP-PLYP-D3(BJ)": 1.3, "CCSD(T)": 1.25}, "agreement": "They agree on its sign, and span 0.07 eV (5% of ωB97M-V's).", "of_which_eV": {"zero-point": -0.02, "spin–orbit": 0.01}, "dissociation_energy_of_LuBr3⁻_into_these_in_ωB97M-V_eV": 2.83}, {"ion pair": "e⁻ + LuBr3 → LuBr2⁺ + Br⁻ + e⁻", "eV": {"ωB97M-V": 8.17, "PBE0-D3(BJ)": 8.14, "r²SCAN-D4": 8.17, "B2GP-PLYP-D3(BJ)": 8.22, "CCSD(T)": 8.16}, "agreement": "They agree on its sign, and span 0.08 eV (1% of ωB97M-V's).", "of_which_eV": {"zero-point": -0.02, "spin–orbit": 0.02}}]}], "notes": ["In ωB97M-V the lowest dissociative ionisation here is e⁻ + LuBr3 → LuBr2⁺ + Br + 2 e⁻, at 11.40 eV. It's the lowest in the other methods too.", "In ωB97M-V the lowest dissociative attachment here is e⁻ + LuBr3 → LuBr2 + Br⁻, at 1.28 eV. It's the lowest in the other methods too."]}, "structures": [{"species": "LuBr3", "spin": "singlet", "in_ωB97X-D3(BJ)": {"parts": [{"part": "Lu", "count": 1, "Hirshfeld_charge_e": 0.75}, {"part": "Br", "count": 3, "distances_Å": {"Lu–Br": 2.524}, "Hirshfeld_charge_e": -0.25}], "angles_degrees": {"Br–Lu–Br": [120]}, "zero_point_energy_eV": 0.055, "harmonic_wavenumbers_cm⁻¹": "32 52 53 217 267 267", "atoms_Å": "Lu 0.000 0.000 0.000; Br 1.211 -1.481 -1.647; Br 0.039 2.507 -0.293; Br -1.250 -1.027 1.938"}}, {"species": "LuBr3⁺", "spin": "doublet", "⟨S²⟩_in_ωB97M-V": 0.76, "starts_relaxed": {"by the learned potential": 18, "by DFT": 7}, "in_ωB97X-D3(BJ)": {"parts": [{"part": "Lu", "count": 1, "Hirshfeld_charge_e": 0.96, "Hirshfeld_spin": 0.01}, {"part": "Br", "count": 1, "distances_Å": {"Lu–Br": 2.451}, "Hirshfeld_charge_e": -0.12, "Hirshfeld_spin": 0.0}, {"part": "Br", "count": 2, "distances_Å": {"Lu–Br": 2.577}, "Hirshfeld_charge_e": 0.08, "Hirshfeld_spin": 0.49}], "angles_degrees": {"Br–Lu–Br": [69, 117]}, "zero_point_energy_eV": 0.058, "harmonic_wavenumbers_cm⁻¹": "39 42 129 189 242 289", "atoms_Å": "Lu 0.000 0.000 0.000; Br 1.990 -1.196 -0.787; Br 0.355 2.332 1.038; Br -0.476 -0.021 2.535"}}, {"species": "LuBr3⁻", "spin": "doublet", "⟨S²⟩_in_ωB97M-V": 0.75, "starts_relaxed": {"by the learned potential": 18, "by DFT": 7}, "in_ωB97X-D3(BJ)": {"parts": [{"part": "Lu", "count": 1, "Hirshfeld_charge_e": 0.13, "Hirshfeld_spin": 0.9}, {"part": "Br", "count": 3, "distances_Å": {"Lu–Br": 2.601}, "Hirshfeld_charge_e": -0.38, "Hirshfeld_spin": 0.03}], "angles_degrees": {"Br–Lu–Br": [113, 114]}, "zero_point_energy_eV": 0.047, "harmonic_wavenumbers_cm⁻¹": "42 44 46 191 218 218", "atoms_Å": "Lu 0.000 0.000 0.000; Br 0.636 -1.515 -2.016; Br -0.523 2.454 -0.675; Br -1.802 -1.041 1.557"}}], "run_times": ["ωB97X-D3(BJ) relaxations of a neutral species, with its vibrations, and its single points in four functionals and with spin–orbit coupling, and its ions at that structure, its Hartree–Fock orbitals and its dipole in small fields, in PySCF (4 atoms): 714 s on 8 vCPUs (AMD EPYC).", "CCSD(T) in a quadruple-zeta basis, in PySCF, 9 runs (3 to 4 atoms): 110 to 1,082 s each on 8 vCPUs (AMD EPYC, Intel Xeon).", "search over the ions' shapes, conformers and spins, with the learned potential OrbMol-v2, 2 runs (3 to 4 atoms): 20 to 22 s each on 4 vCPUs (AMD EPYC).", "ωB97X-D3(BJ) relaxations of a cation, with its vibrations, and its single points in four functionals and with spin–orbit coupling, in PySCF (4 atoms): 1,969 s on 8 vCPUs (AMD EPYC).", "ωB97X-D3(BJ) relaxations of an anion, with its vibrations, and its single points in four functionals and with spin–orbit coupling, in PySCF (4 atoms): 1,426 s on 8 vCPUs (AMD EPYC).", "ωB97X-D3(BJ) relaxations of a neutral species, with its vibrations, and its single points in four functionals and with spin–orbit coupling, and its ions at that structure, its Hartree–Fock orbitals and its dipole in small fields, in PySCF, 2 runs (1 to 3 atoms): 18 to 828 s each on 4 vCPUs (AMD EPYC).", "ωB97X-D3(BJ) relaxations of a cation, with its vibrations, and its single points in four functionals and with spin–orbit coupling, in PySCF, 2 runs (1 to 3 atoms): 17 to 691 s each on 4 vCPUs (AMD EPYC).", "ωB97X-D3(BJ) relaxations of an anion, with its vibrations, and its single points in four functionals and with spin–orbit coupling, in PySCF, 2 runs (1 to 3 atoms): 22 to 1,355 s each on 4 vCPUs (AMD EPYC).", "CCSD(T) in a quadruple-zeta basis, in PySCF, 3 runs (1 atoms): 13 to 16 s each on 4 vCPUs (AMD EPYC)."]}